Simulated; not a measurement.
{"formula": "Mn3Ga2O8", "space_group": "C2/m", "property": "orbital make-up of the electronic states", "method": {"name": "r²SCAN+U (U = 1.7 eV on Mn), with Löwdin's projections of the states", "program": "our DFT code", "known_error": "In our tests on eleven compounds of Cr to Ni, VASP's U, which acts on other orbitals than our DFT code's, gave the d states 1 to 9 points more of the valence edge, in one made the lowest empty state another band's, and moved the d states' centre up by up to 0.4 eV and the anion's p down by up to 0.6 in the five where those were compared, while another choice of orbitals often changes a share by 10 to 60% of itself."}, "notes": ["Our DFT code projects the states on free atoms' orbitals, made orthogonal by Löwdin's method, and our own script averages over energy, so counts and shares are approximate.", "A shell's centre is the mean energy of the middle 80% of its filled states, over all its element's atoms, and its marks are the means around their 10% and 90% points. Its count includes its share of the bonds, so a formally empty shell has one too.", "What a shell has below the lowest energy that is counted, as in the 2s bands of N, O and F, is left out, so its count can be short.", "Energies are from the valence-band top, and states are counted down to −12 eV, or −17 for Ga 4s. A shell may have gaps between its marks, so its centre is a mean and needn't be a level. Weight in a distant band can pull a mark far out, and the centre too.", "The U lowers the filled states of the shell that it acts on and raises the empty ones, so these figures depend on its size.", "The shares of the highest filled and the lowest empty state are means over any states that are degenerate with them. Those within 0.3 eV can differ, since a flatter band nearby can outweigh that state.", "The rest of the states lies in shells that aren't named, such as most elements' outer s, or in no orbital, as between the atoms. Most metals' empty p shells aren't projected on, so their neighbours' counts and shares take in part of that weight.", "The remaining notes are on the crystal's structure and ground state.", "In our tests on oxides, the gap in r²SCAN with a U missed measured ones by 0.5 eV on average, and was about as often too wide as too narrow.", "r²SCAN+U can choose the wrong magnetic order, or give one to a crystal that really has none."], "caution": "The crystal's structure or ground state is in some doubt; see the notes after the results.", "structure": {"cell": {"a": 9.516, "b": 5.592, "c": 5.311, "beta": 92.54}, "sites": [["Mn", "2a", 0, 0, 0], ["Mn", "4h", 0, 0.2524, 0.5], ["Ga", "4i", 0.2942, 0, 0.9292], ["O", "4i", 0.0907, 0, 0.325], ["O", "4i", 0.3928, 0, 0.6389], ["O", "8j", 0.1319, 0.2274, 0.882]], "relaxed_in": "r²SCAN+U (U = 1.7 eV on Mn)", "starting_structure": "a calculated one from the Alexandria database"}, "values": {"filled_shells": {"Mn 3d": {"electrons_per_atom": 4.9, "centre_eV": -3.93, "lower_mark_eV": -6.4, "upper_mark_eV": -1.3}, "Ga 4s": {"electrons_per_atom": 0.5, "centre_eV": -6.58, "lower_mark_eV": -7.7, "upper_mark_eV": -3.7}, "Ga 4p": {"electrons_per_atom": 0.7, "centre_eV": -4.56, "lower_mark_eV": -6.3, "upper_mark_eV": -2.4}, "O 2p": {"electrons_per_atom": 5.0, "centre_eV": -3.55, "lower_mark_eV": -6.2, "upper_mark_eV": -1.5}}, "shares_within_0.3_eV_of_the_valence_band_top_percent": {"O 2p": 58, "Mn 3d": 37, "Ga 4p": 1, "the rest": 4}, "shares_within_0.3_eV_of_the_conduction_band_bottom_percent": {"Mn 3d": 52, "O 2p": 38, "Ga 4p": 2, "Ga 4s": 1, "the rest": 7}, "shares_of_the_highest_filled_state_percent": {"O 2p": 62, "Mn 3d": 35, "the rest": 3}, "shares_of_the_lowest_empty_state_percent": {"Mn 3d": 56, "O 2p": 31, "Ga 4p": 2, "Ga 4s": 2, "the rest": 9}}, "ground_state": {"method": "r²SCAN+U", "program": "our DFT code", "energy_above_hull_meV_per_atom": 12, "magnetic_order": "antiferromagnetic"}, "notes_on_the_results": {"notes": ["The remaining notes are on the crystal's structure and ground state.", "The electrons with a U may settle in several states, and this is the lowest that a search found in this cell."]}, "run_times": {"this_property": ["Our DFT code, r²SCAN+U single point with density of states (26 atoms, 75 k-points, 660-point k-mesh for the density of states, spin-polarised): 2.6 min on 16 vCPUs (AMD EPYC)."]}}